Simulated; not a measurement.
{"formula": "Lu0.7In1.3Si2O7", "space_group": "C2/m", "property": "random alloy", "of": {"alloy": "(Lu1-xInx)2Si2O7", "x": 0.65}, "method": {"name": "r²SCAN on a special quasirandom cell of 110 atoms, at 0 K and without the entropy of mixing; the gap is HSE06's without spin–orbit coupling, self-consistent on one k-point, plus what a dense mesh adds in the end members, and with degenerate band edges averaged", "program": "The DFT code, and icet 4.0 for the arrangement", "known_error": "In our tests on crystals other than halides to which it gave 4 to 6 eV, HSE06 missed 14 measured band gaps by 0.4 eV on average, nearly always too narrow, and 28 edges of absorption by as much, either way; in 15 alloys, mostly of tetrahedral semiconductors, its bowing was 0.2 eV off on average."}, "notes": ["In our tests two codes' mixing energies differed by up to 1.3 meV per atom, which here would be 0.03 eV in the interaction parameter.", "The distances are means over each shared site's 6 nearest atoms.", "Our list of phases has no other structure of this formula, so none was compared."], "values": {"band_gap_eV": 5.12, "band_gap_with_spin_orbit_eV": 5.06, "gap_type": "direct", "valence_top_at": "Γ", "conduction_bottom_at": "Γ", "bowing_at_this_x_eV": 1.25, "bowing_with_spin_orbit_eV": 1.38, "end_members_gaps_in_this_structure_eV": {"Lu2Si2O7": 6.54, "In2Si2O7": 4.72}, "mixing_energy_meV_per_atom": 3.5, "interaction_parameter_eV_per_shared_site": 0.085, "formation_energy_eV_per_atom": -2.848, "density_g_per_cm3": 5.45, "volume_Å3_per_atom": 12.18, "volume_above_vegards_law_percent": 0.0, "mean_nearest_neighbour_distances_Å": {"Lu–O": 2.22, "In–O": 2.18}}, "structure": {"cell": {"a": 6.692, "b": 8.699, "c": 4.714, "beta": 102.47}, "sites": [[{"Lu": 0.35, "In": 0.65}, "4g", 0, 0.3076, 0], ["Si", "4i", 0.2201, 0, 0.4107], ["O", "2c", 0, 0, 0.5], ["O", "4i", 0.3874, 0, 0.7165], ["O", "8j", 0.2355, 0.1543, 0.219]], "relaxed_in": "r²SCAN", "starting_structure": "one between the relaxed Lu2Si2O7 and In2Si2O7, both begun in the structure of Lu2Si2O7, which is a measured one from the Crystallography Open Database"}, "ground_state": {"method": "r²SCAN", "program": "dft", "energy_above_hull_meV_per_atom": 4}, "notes_on_the_results": {"notes": ["The gap with spin–orbit coupling is HSE06's, less the 0.06 eV that the coupling takes from r²SCAN's gap in this cell.", "The bowing is of the gap at Γ, which is 6.54 eV in Lu2Si2O7 and 4.79 in In2Si2O7.", "The structure is the supercell's average, in Lu2Si2O7's symmetry, and the atoms lie up to 0.13 Å from its sites. A learned potential took the relaxation's first steps, and DFT finished it.", "The formation energy is relative to tetragonal In, hcp Lu (ferromagnetic in r²SCAN, unlike the real metal; the moments lower it by about 25 meV per atom), diamond Si and O₂ molecules."]}, "run_times": {"this_property": ["r²SCAN single point, 7 runs (11 atoms): from 6 s (75 k-points, spin-polarised) to 16 s (288 k-points) on 4 vCPUs, summing to 71 s.", "r²SCAN relaxation, 4 runs (11 atoms): from 5 s (48 k-points, 2 steps) to 12 s (60 k-points, 7 steps) on 4 vCPUs, summing to 37 s.", "r²SCAN relaxation (110 atoms, 2×2×2 k-mesh, 4 steps): 52 s on 16 vCPUs (AMD EPYC).", "r²SCAN single point with band energies, 5 runs (11 atoms): from 3 s (10 k-points, bands at 6 k-points) to 14 s (75 k-points, bands at 114 k-points) on 4 vCPUs, summing to 35 s.", "r²SCAN single point with band energies, 2 runs: 8 s (11 atoms, 80 k-points, bands at 148 k-points) and 33 s (110 atoms, 1 k-point, bands at 8 k-points) on 16 vCPUs (AMD EPYC).", "The learned potential PET-MAD, first guess at the structure, which DFT may not use (11 atoms): 18 s on 4 vCPUs (AMD EPYC).", "The learned potential PET-MAD, relaxations of the shaken end members, with the choice of their supercell (110 atoms): 67 s on 4 vCPUs (AMD EPYC).", "HSE06 single point with band energies, 4 runs (11 atoms, bands at 6 k-points): from 9 s (36 k-points) to 21 s (10 k-points) on 16 vCPUs, summing to 63 s.", "icet and the learned potential PET-MAD, search for a special quasirandom structure, and its relaxation to start DFT from (110 atoms): 74 s on 4 vCPUs (AMD EPYC).", "r²SCAN+SOC single point with band energies, 2 runs (11 atoms, 10 k-points, bands at 6 k-points): 5 to 10 s each on 4 vCPUs (AMD EPYC).", "r²SCAN+SOC single point with band energies (110 atoms, 1 k-point, bands at 1 k-point): 56 s on 16 vCPUs (AMD EPYC).", "HSE06 single point with unfolded bands (110 atoms, 1 k-point, bands at 6 k-points): 31 min on 16 vCPUs (AMD EPYC).", "Together these used 9.5 vCPU-hours.", "Its runs, timed or not, include those on its pure end members."]}}